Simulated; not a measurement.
{"formula": "KNaPrTaO5", "space_group": "P4/nmm", "property": "relaxed structure and formation energy", "method": {"name": "r²SCAN", "program": "our DFT code", "known_error": "On compounds of trivalent lanthanides with 4f in the core in our tests, it missed measured volumes by 1.5% and five formation enthalpies by 0.1 eV per atom on average. Its competing phases and elements may have used one too. Put on one zero, their energies agreed within 0.13 meV per atom in nine of ten, but about one magnetic run in fifty ended in another state."}, "notes": ["A learned potential took the relaxation's first steps, and DFT finished it. No distortion of lower symmetry was looked for, except any that an order of spins or orbitals brings, so the crystal may be unstable against one.", "The values with spin–orbit coupling rest on a further run, with no atom moved. All the others leave it out.", "The hull is built from a list of measured and predicted phases of these elements, in the same method. Most of those were relaxed by a learned potential and then loosely by DFT, which in a few left the potential's cell as it was.", "A label such as O1 counts that element's sites, in the structure's order.", "Our list of phases has no other structure of this formula, so none was compared.", "Pr is calculated as trivalent, with its 4f electrons held in the core, so their moment and levels are left out. Its PAW file is pslibrary's, regenerated with an added f projector that was set by agreement with VASP.", "Holding 4f in the core leaves false steps in formation energy from one lanthanide to the next. In our tests against measurement, and relative to La₂O₃, the sesquioxides in plain r²SCAN are bound too weakly by 0.4 eV for each Pr, 0.25 for Nd and 0.1 for Sm, and too strongly by up to 0.1 for Tb to Er and 0.2 for Tm. Gd's and Lu's, with 4f in the valence, are 0.15 and 0.2 too weak on that scale. The steps are smaller in alloys. The energy above the hull mostly cancels these steps. A frozen 4f shell overstates the lanthanides' contraction. In our r²SCAN tests against measured cells, insulators' volumes were typically 2% too large with Pr or Nd and 1 to 2% too small with Dy to Tm, against 0.5% too large with Y, La or Lu. Pr's filled 4f level can really lie above the anions' bands, and narrow the gap greatly. Pr₂O₃'s measured optical gap is 3.9 eV (quoted by Boust et al., arXiv:2110.00400), while in our test HSE06 gave 5.3 with Pr's 4f shell frozen.", "The gap in r²SCAN is usually too narrow, unless a real 4f level lies inside it.", "Its values with spin–orbit coupling are our DFT code's without it, plus the changes that VASP finds in r²SCAN, since our DFT code can't add it with our PAW files that hold 4f electrons in the core."], "values": {"formation_energy_eV_per_atom": -2.954, "energy_above_hull_meV_per_atom": 0, "band_gap_eV": 3.86, "gap_is_direct": true, "least_direct_gap_eV": 3.86, "density_g_per_cm3": 5.6, "volume_Å3_per_atom": 15.29, "magnetic_order_without_4f_moments": "none", "formation_energy_with_spin_orbit_eV_per_atom": -2.944, "band_gap_with_spin_orbit_eV": 3.86, "least_direct_gap_with_spin_orbit_eV": 3.86, "dimensions_of_bonding": 3, "is_polar": false, "nearest_neighbours_Å": {"Ta–O": 1.84, "Na–O": 2.26, "Pr–O": 2.5, "K–O": 2.9}, "neighbours": {"K": "12 O (4 at 2.90 and 8 at 3.38 Å) [distorted KO₁₂ cuboctahedron]", "Na": "5 O (1 at 2.26 and 4 at 2.32 Å) [NaO₅ square pyramid]", "Pr": "8 O at 2.50 Å [PrO₈ cube]", "Ta": "5 O (1 at 1.84 and 4 at 1.96 Å) [TaO₅ square pyramid]", "O1": "1 Ta at 1.84 Å, 1 Na at 2.26 Å and 4 K at 2.90 Å", "O2": "1 Ta at 1.96 Å, 1 Na at 2.32 Å, 2 Pr at 2.50 Å and 2 K at 3.38 Å"}, "shortest_distances_of_other_pairs_Å": {"K–Na": 3.5, "Pr–Ta": 3.52, "K–Ta": 3.57, "Na–Pr": 3.59}, "lowest_mixture_of_other_formulas": [{"formula": "KPr2TaO6", "space_group": "C2/m", "share_of_atoms": 0.556, "formation_energy_eV_per_atom": -3.279, "structure_is_by_analogy": true}, {"formula": "Na3TaO4", "space_group": "C2/m", "share_of_atoms": 0.296, "formation_energy_eV_per_atom": -2.521, "structure_is_by_analogy": true}, {"formula": "K3TaO4", "space_group": "P-1", "share_of_atoms": 0.148, "formation_energy_eV_per_atom": -2.459, "structure_is_by_analogy": true}], "energy_above_that_mixture_meV_per_atom": -21}, "structure": {"origin_choice": 2, "cell": {"a": 5.771, "c": 8.261}, "sites": [["K", "2a", 0.75, 0.25, 0], ["Na", "2c", 0.25, 0.25, 0.2406], ["Pr", "2b", 0.75, 0.25, 0.5], ["Ta", "2c", 0.25, 0.25, 0.7447], ["O", "2c", 0.25, 0.25, 0.9672], ["O", "8j", 0.0209, 0.0209, 0.6745]], "relaxed_in": "r²SCAN", "before_relaxation": {"source": "a calculated one from the Materials Project", "space_group": "P4/nmm", "origin_choice": 2, "cell": {"a": 5.818, "c": 8.339}, "sites": [["K", "2a", 0.75, 0.25, 0], ["Na", "2c", 0.25, 0.25, 0.2409], ["Pr", "2b", 0.75, 0.25, 0.5], ["Ta", "2c", 0.25, 0.25, 0.7446], ["O", "2c", 0.25, 0.25, 0.9672], ["O", "8j", 0.0208, 0.0208, 0.6739]]}}, "notes_on_the_results": {"notes": ["Through its 5 O, Na shares edges with 4 Pr, and corners with 5 Ta. Through its 8 O, Pr shares edges with 4 Na, 4 Pr and 4 Ta. Through its 5 O, Ta shares edges with 4 Pr, and corners with 5 Na. That count leaves out K.", "The formation energy is relative to bcc K, bcc Na, double hcp Pr, bcc Ta and O₂ molecules.", "The relaxed crystal is itself among the listed phases, one from the Materials Project, and the Materials Project or the COD lists a sample in its space group.", "No moments survive from a start with parallel spins.", "The band gap is direct, at Z. The valence bands are as high at Γ, to within 0.01 eV.", "In VASP's r²SCAN, the gap with spin–orbit coupling is 3.90 eV, against 3.90 eV without it."]}, "run_times": {"relaxation_and_ground_state": ["The learned potential PET-OMat, first guess at the structure, which DFT may not use (18 atoms): 8 s on 4 vCPUs (Intel Xeon).", "Our DFT code, r²SCAN single point, 2 runs (18 atoms): 11 s (36 k-points, spin-polarised) and 16 s (150 k-points) on 4 vCPUs (AMD EPYC).", "Our DFT code, r²SCAN relaxation (18 atoms, 36 k-points, 6 steps): 18 s on 4 vCPUs (AMD EPYC).", "Our DFT code, r²SCAN single point with band energies (18 atoms, 36 k-points, bands at 65 k-points): 7 s on 16 vCPUs (AMD EPYC).", "Our DFT code, r²SCAN single point with band energies (18 atoms, 36 k-points, bands at 21 k-points): 15 s on 4 vCPUs (AMD EPYC)."]}}